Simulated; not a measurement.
{"formula": "KMnAs", "space_group": "P4/nmm", "property": "altermagnetism and spin splitting", "method": {"name": "r²SCAN+rVV10", "program": "dft", "known_error": "Its classing of a given order agreed with a second analysis for all 137 antiferromagnets in our tests, so it is as sure as the calculated order and structure."}, "notes": ["In the calculated order, spins are opposed in all of the Mn–Mn pairs at 3.06 Å and in none at 4.33 Å. The real crystal's pattern can be another.", "The remaining notes are on the crystal's structure and ground state.", "Without a U, the gap in r²SCAN+rVV10 of a compound with moments on an open d shell can be several times too narrow.", "r²SCAN+rVV10 can choose the wrong magnetic order, or give one to a crystal that really has none."], "structure": {"origin_choice": 2, "cell": {"a": 4.328, "c": 7.751}, "sites": [["K", "2c", 0.25, 0.25, 0.3547], ["Mn", "2a", 0.75, 0.25, 0], ["As", "2c", 0.25, 0.25, 0.8152]], "relaxed_in": "r²SCAN+rVV10", "starting_structure": "a calculated one from the Materials Project"}, "values": {"is_altermagnet": false, "largest_spin_moment_within_a_sphere_μB": 4.06}, "measured": ["Measured: ordered moment 4.03 μB (powder, for Mn, 14 K, neutron diffraction)."], "ground_state": {"method": "r²SCAN+rVV10", "program": "dft", "energy_above_hull_meV_per_atom": 0, "magnetic_order": "antiferromagnetic"}, "notes_on_the_results": {"notes": ["It isn't an altermagnet, since a translation takes one spin's atoms to the other's, which makes the two spins' bands the same at every k-point. None of the orders that were searched is one."]}}